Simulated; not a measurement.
{"formula": "Cs3Re3S4I4", "space_group": "Fm-3m", "property": "vacancy", "of": {"defect": "Re vacancy", "charge": 0}, "method": {"name": "r²SCAN+rVV10 supercell, relaxed in a fixed cell", "program": "dft", "known_error": "In 25 pure metals the vacancy's energy was 0.3 eV from the measured one on average and up to 1.1 eV off, and five vacancies other than O's in compounds with a gap were 0.2 to 1.1 eV too low; no alloy or metallic compound was checked, and of magnetic compounds only two oxides, whose O vacancies were 0.3 and 0.9 eV too high."}, "notes": ["It is in a supercell of 84 atoms that repeats every 11.2 Å.", "In the compound the chemical potential of Re is at most its element's, and wherever it is lower, the vacancy costs less by as much.", "Only the neutral defect was calculated, though in a crystal with a gap a charged one may cost less.", "The values leave out spin–orbit coupling.", "The remaining notes are on the crystal's structure and ground state.", "The gap in r²SCAN+rVV10 is typically 20 to 30% too narrow, by our tests.", "With spin–orbit coupling a gap in r²SCAN+rVV10 is usually too narrow, so it needn't be nearer the real one than the gap without."], "caution": "The crystal's structure or ground state is in some doubt; see the notes after the results.", "values": {"formation_energy_with_its_atom_put_in_its_element_eV": 4.31, "the_same_with_no_atom_moved_eV": 4.77, "element_as": "hcp Re (space group P6_3/mmc)", "change_of_net_moment_muB": 1.0}, "structure": {"cell": {"a": 15.795}, "sites": [["Cs", "24d", 0, 0.25, 0.25], ["Re", "24e", 0.1159, 0, 0], ["S", "32f", 0.1076, 0.1076, 0.1076], ["I", "8c", 0.25, 0.25, 0.25], ["I", "24e", 0.2928, 0, 0]], "relaxed_in": "r²SCAN+rVV10", "starting_structure": "a measured one from the Crystallography Open Database"}, "ground_state": {"method": "r²SCAN+rVV10", "program": "dft", "energy_above_hull_meV_per_atom": 0, "magnetic_order": "none"}, "notes_on_the_results": {"notes": ["Relaxing moves the nearest atoms: 4 S by 0.02 Å inwards; 4 Re by 0.06 Å inwards; 1 I by 0.25 Å inwards.", "The crystal's gap in r²SCAN+rVV10 is 2.68 eV, and the vacancy leaves 1.0 electrons in it, about 0.7 eV above the valence band, and 7.0 empty states in it, about 1.4 eV above the valence band (from 1.0 to 1.5 eV in this cell). Further filled levels lie up to about 0.2 eV above the valence band.", "A learned potential (PET-OMat) gave DFT its first guess, and found no other low minimum by pushing the atoms around this vacancy. Six further starting structures for DFT had a new bond or two between the vacancy's anions, or one anion moved into the empty site. Those gave no clearly lower form.", "The remaining notes are on the crystal's structure and ground state.", "The ground state's band edges weren't searched for again with spin–orbit coupling, so its gap with that may be too wide."]}, "run_times": {"this_property": ["The learned potential PET-OMat, relaxations of a supercell with a vacancy (83 atoms, 1 defect position): 1.7 min on 16 vCPUs (AMD EPYC).", "r²SCAN+rVV10 relaxation in a fixed cell, 15 runs (4 k-points): from 67 s (83 atoms, 5 steps) to 5.5 min (83 atoms, spin-polarised, 4 steps) on 16 vCPUs (Intel Xeon), summing to 41 min.", "r²SCAN+rVV10 single point, 16 runs (83 atoms, spin-polarised): from 76 s to 3.0 min (both of those: 4 k-points) on 16 vCPUs (Intel Xeon), summing to 33 min.", "r²SCAN+rVV10 single point, 2 runs (28 atoms): 30 s (12 k-points) and 41 s (27 k-points) on 4 vCPUs (Intel Xeon).", "Together these used 20 vCPU-hours.", "Its runs, timed or not, include those on the perfect crystal, but not any shared ones behind its element's energy."]}}